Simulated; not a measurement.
{"property": "core-level binding energies and their shifts (XPS)", "surface": "bare RuAl(110)", "species": "SiH3(NEt2) ((diethylamino)silane), adsorbed whole. 1 of its H is bonded to 1 Ru of the surface.", "structure_from": "r²SCAN+rVV10 in our DFT code relaxed it, after a search with a learned potential. It's the lowest structure found in which the adsorbate stays whole, but the search also met a lower product of a reaction. In that functional it lies at -0.88 eV from the clean slab and the free adsorbate.", "series": ["Core levels after adsorption of the monoaminosilanes on bare RuAl(110), changing the amino group", "Core levels after adsorption of SiH3(NEt2) on bare silicides and aluminides, changing the compound"], "slab": "The slab was cut from the bulk crystal, with 4 atomic layers. The lowest 2 are held at the bulk's places. Here its cell has 32 Ru, 32 Al, Si, 13 H, 4 C and N in all, on 1.00 nm², which makes 1.00 of the added species per nm².", "definition": "A binding energy is the energy that takes one electron out of that atom's core shell, with the other electrons relaxed and the nuclei held, as in the main line of an X-ray photoelectron spectrum (XPS). It counts from the Fermi level. For a shift from a gas, the clean face's work function is added. A shift is this line less the other, so that a positive one is a higher binding energy. Its initial-state part is the change in the depth of the shell's Kohn–Sham level without a hole, and its final-state part is the rest, which is negative where the hole is better screened. Satellites, multiplets and vibrations are left out.", "method": "Plane-wave PAW DFT in VASP 6.6.1, in r²SCAN, RPBE and PBEsol, all on that one structure, with a cutoff of 450 eV, real-space projectors, Gaussian smearing of 0.15 eV, a Γ-centred 3×3 mesh, and the Coulomb kernel cut off across the vacuum. The PAW files are Ru, Al_GW, Si_GW, H, C and N_GW. Each energy is the difference of two self-consistent total energies, with and without the hole (ΔSCF). The hole is spherical and has no spin, and the rest of the core is frozen. The runs have no spin. The electron goes to the Fermi level. Our own classical correction, for a charge and its mirror image with the calculated dipole, takes out the repulsion of the hole's periodic images. Charges are Bader's, from critic2, and count the hole's own. They're only a rough guide to a shift, since a hole makes its atom's basin swell, and the border between two atoms of one element moves easily. So a species' gain of Bader electrons overstates what the hole draws from the slab, most of all where its atom is bonded to the surface. A bond here is a distance within about 0.4 Å of the sum of two covalent radii.", "scale": "The calculation gives only differences, so each functional is made to match one measured line of each element, which no shift depends on: Si 2p3/2 at 107.1 eV in SiH4 gas (our estimate from the 107.3 eV that Ozaki et al., 2016 give for Si 2p, which we take for the doublet's centre); N 1s at 405.52 eV in NH3 gas (as given by Jana and Herbert, 2023); C 1s at 290.84 eV in CH4 gas (as given by Wang and Chong, 2025); Ru 3d5/2 at 280 eV from the Fermi level in ruthenium (as given by the X-Ray Data Booklet); Al 2p3/2 at 72.7 eV from the Fermi level in aluminium (as given by Preobrajenski et al., 2021).", "known_errors": "Our lab check was on faces of metals, clean and with atoms or small molecules. r²SCAN missed 19 measured shifts of the substrate's own top atoms by 0.07 eV on average, or 20% of their mean size (RPBE by 0.06 eV and PBEsol by 0.06 eV), and by 0.1 at most, and had the right sign in 15 of the 15 of 0.2 eV or more. It missed 34 binding energies by 0.20 eV on average, or 0.05% (RPBE by 0.26 eV and PBEsol by 0.27 eV), and by 0.7 at most. In a change of those from one species or surface to another it missed by 0.29 eV, or 23% of the changes' mean size. That met our own marks. It had no case like this one, with such a species on this sort of substrate, so these values' errors may be larger. The scale of Ru and Al is set in a metallic crystal, and carries over to other materials less well. On such scales r²SCAN's binding energies of gases were off from measurements by -0.1 to +0.1 eV for Sn, -1.2 to -0.3 eV for Ti, -1.1 to -0.3 eV for Cr, +0.3 to +0.4 eV for Fe and +0.2 to +0.9 eV for Co (at most 0.3%), and no other element was tested. A distance between such a line and another element's has that error too, and shifts between like compounds should be surer. On the molecules by which we chose the PAW files, r²SCAN's shifts differed on average from those of all-electron PySCF, whose whole core relaxes, by 0.18 eV for Si (7%; 6 molecules; 0.11 eV in the final-state part alone), 0.04 eV for N (1%; 8 molecules; 0.02 eV in the final-state part alone), 0.05 eV for C (1%; 10 molecules; 0.03 eV in the final-state part alone), 0.34 eV for Ru (5%; 3 molecules; 0.07 eV in the final-state part alone) and 0.15 eV for Al (6%; 6 molecules; 0.09 eV in the final-state part alone). In tests on Al, Cu or Ru, a line moved by 0.02 eV on average and 0.07 at most with the holes twice as far apart, at the same coverage (6 holes, in PBEsol); by 0.01 eV on average and 0.02 at most with a finer k-mesh (6 holes, in PBEsol); by 0.04 eV on average and 0.14 at most with a cutoff of 600 eV and exact projectors (6 holes, in r²SCAN). At the top of a tall species the holes' distance moved one by 0.11 eV. No thicker slab of a metal was tested. No shift of a surface species from a free molecule was checked against measurements, and such a one also has the error of the face's vacuum level. The lines are for this coverage, and include the field of the species in the other cells. In three PBEsol tests outside metals, a quarter of the coverage moved a line by 0.14 to 0.37 eV, or 14 to 27% of the species' change to the vacuum level. A line also depends on its structure: bonds 0.02 Å shorter moved one molecule's Hf 4f by 0.22 eV.", "substrate": {"about": "Its own lines are of a hole in a supercell of 128 atoms of the bulk crystal, at the slab's calculated lattice. The scales' crystals have lattices of their own, so even a pure metal's line can differ a little from the one that sets its scale.", "binding_energy_eV": {"Ru 3d5/2": {"r²SCAN": 278.67, "RPBE": 278.71, "PBEsol": 278.68}, "Al 2p3/2": {"r²SCAN": 71.62, "RPBE": 71.71, "PBEsol": 71.67}}, "clean_face's_work_function_eV": {"r²SCAN": 4.75, "RPBE": 4.58, "PBEsol": 4.8}, "work_function_with_the_species_in_r²SCAN_eV": 4.09}, "lines": [{"line": "Si 2p3/2", "atom": "Si1", "which_is": "Si in SiH3(NEt2), bonded to 3 H and N", "atoms_like_it_with_itself": 1, "bond_lengths_ang": {"H": [1.48, 1.48, 1.49], "N": [1.74]}, "height_over_the_clean_face's_outermost_heavy_atom_ang": 4.5, "doubt": "With a hole in every cell the work function is under 2 eV, so the species probably draws too many electrons. In one such test, putting the holes twice as far apart cut those by 30%, and the line by 0.11 eV. The hole draws much of an electron from the slab, although it lies over 4 Å above the surface. That state may be weak in a spectrum, whose main line would then lie higher.", "binding_energy_eV": {"r²SCAN": 101.32, "RPBE": 101.34, "PBEsol": 101.22}, "shifts": [{"from": "free SiH3(NEt2)'s Si bonded to 3 H and N", "eV": {"r²SCAN": -0.48, "RPBE": -0.57, "PBEsol": -0.5}, "initial-state_part_in_r²SCAN_eV": 1.02, "final-state_part_in_r²SCAN_eV": -1.5}], "in_r²SCAN": {"bader_charge_without_and_with_the_hole_e": [2.72, 1.99], "species'_gain_of_bader_electrons_with_the_hole": 0.44, "correction_for_the_hole's_images_already_included_eV": -0.2}}, {"line": "N 1s", "atom": "N2", "which_is": "N in SiH3(NEt2), bonded to 2 C and Si", "atoms_like_it_with_itself": 1, "bond_lengths_ang": {"C": [1.43, 1.46], "Si": [1.74]}, "height_over_the_clean_face's_outermost_heavy_atom_ang": 3.9, "binding_energy_eV": {"r²SCAN": 398.59, "RPBE": 398.63, "PBEsol": 398.7}, "shifts": [{"from": "free SiH3(NEt2)'s N bonded to 2 C and Si", "eV": {"r²SCAN": -0.62, "RPBE": -0.71, "PBEsol": -0.63}, "initial-state_part_in_r²SCAN_eV": 1.34, "final-state_part_in_r²SCAN_eV": -1.96}], "in_r²SCAN": {"bader_charge_without_and_with_the_hole_e": [-1.55, -1.36], "species'_gain_of_bader_electrons_with_the_hole": 0.38, "correction_for_the_hole's_images_already_included_eV": -0.16}}, {"line": "C 1s", "atom": "C3", "which_is": "C in SiH3(NEt2), bonded to 2 H, N and C", "atoms_like_it_with_itself": 1, "bond_lengths_ang": {"H": [1.09, 1.11], "N": [1.46], "C": [1.52]}, "height_over_the_clean_face's_outermost_heavy_atom_ang": 3.5, "binding_energy_eV": {"r²SCAN": 285.6, "RPBE": 285.61, "PBEsol": 285.58}, "shifts": [{"from": "free SiH3(NEt2)'s C bonded to 2 H, N and C", "eV": {"r²SCAN": -1.03, "RPBE": -1.12, "PBEsol": -1.03}, "initial-state_part_in_r²SCAN_eV": 0.95, "final-state_part_in_r²SCAN_eV": -1.98}], "in_r²SCAN": {"bader_charge_without_and_with_the_hole_e": [0.44, -0.72], "species'_gain_of_bader_electrons_with_the_hole": 0.38, "correction_for_the_hole's_images_already_included_eV": -0.11}}, {"line": "C 1s", "atom": "C4", "which_is": "C in SiH3(NEt2), bonded to 2 H, N and C", "atoms_like_it_with_itself": 1, "bond_lengths_ang": {"H": [1.09, 1.17], "N": [1.43], "C": [1.51]}, "height_over_the_clean_face's_outermost_heavy_atom_ang": 3.1, "binding_energy_eV": {"r²SCAN": 285.38, "RPBE": 285.36, "PBEsol": 285.37}, "shifts": [{"from": "free SiH3(NEt2)'s C bonded to 2 H, N and C", "eV": {"r²SCAN": -1.29, "RPBE": -1.4, "PBEsol": -1.27}, "initial-state_part_in_r²SCAN_eV": 1.37, "final-state_part_in_r²SCAN_eV": -2.66}], "in_r²SCAN": {"bader_charge_without_and_with_the_hole_e": [0.42, -0.73], "species'_gain_of_bader_electrons_with_the_hole": 0.46, "correction_for_the_hole's_images_already_included_eV": -0.05}}, {"line": "C 1s", "atom": "C5", "which_is": "C in SiH3(NEt2), bonded to 3 H and C", "atoms_like_it_with_itself": 2, "bond_lengths_ang": {"H": [1.09, 1.09, 1.09], "C": [1.51]}, "height_over_the_clean_face's_outermost_heavy_atom_ang": 3.6, "binding_energy_eV": {"r²SCAN": 284.88, "RPBE": 284.91, "PBEsol": 284.84}, "shifts": [{"from": "free SiH3(NEt2)'s C bonded to 3 H and C", "eV": {"r²SCAN": -0.86, "RPBE": -0.95, "PBEsol": -0.87}, "initial-state_part_in_r²SCAN_eV": 0.99, "final-state_part_in_r²SCAN_eV": -1.85}], "in_r²SCAN": {"bader_charge_without_and_with_the_hole_e": [-0.01, -1.15], "species'_gain_of_bader_electrons_with_the_hole": 0.37, "correction_for_the_hole's_images_already_included_eV": -0.12}}, {"line": "Ru 3d5/2", "atom": "Ru6", "which_is": "surface Ru bonded to H, 6 Al and 4 Ru", "atoms_like_it_with_itself": 1, "bond_lengths_ang": {"H": [1.95], "Al": [2.57, 2.58, 2.58, 2.59, 2.6, 2.61], "Ru": [2.99, 3.01, 3.01, 3.02]}, "height_over_the_clean_face's_outermost_heavy_atom_ang": 0.1, "binding_energy_eV": {"r²SCAN": 278.64, "RPBE": 278.67, "PBEsol": 278.67}, "shifts": [{"from": "the substrate's own line", "eV": {"r²SCAN": -0.03, "RPBE": -0.04, "PBEsol": -0.02}, "initial-state_part_in_r²SCAN_eV": 0.08, "final-state_part_in_r²SCAN_eV": -0.11}], "in_r²SCAN": {"bader_charge_without_and_with_the_hole_e": [-1.73, -1.56], "correction_for_the_hole's_images_already_included_eV": 0.0}}], "agreement_of_the_functionals": {"shifts_whose_sign_they_agree_on": 5, "shifts_whose_sign_they_disagree_on": 0, "other_shifts_within_0.1_eV_of_zero_in_one_or_more": 1, "their_mean_span": "0.09 eV, or 12% of the shifts' mean size"}, "clean_face's_top_atoms'_binding_energies_in_r²SCAN_eV": ["Ru bonded to 6 Al and 4 Ru, 0.0 Å deep: 278.53", "Ru bonded to 8 Al and 6 Ru, 2.1 Å deep: 278.81"], "structure": {"about": "In Å, with z along the outward normal. The atoms with lines are numbered, and the rest of the species and the slab's nearest atoms follow.", "cell_ang": [[11.907, 0.0, 0.0], [-5.954, 8.42, 0.0], [0.0, 0.0, 22.0]], "atoms": ["Si1 0.00 0.00 0.00", "N2 1.30 -0.97 -0.64", "C3 2.53 -0.26 -1.01", "C4 1.00 -2.13 -1.43", "C5 -0.20 -2.91 -0.95", "Ru6 0.91 -1.65 -4.46", "H -0.77 -0.75 1.02", "H -0.95 0.45 -1.06", "H 0.64 1.18 0.62", "C 3.73 -1.15 -1.23", "H -0.31 -3.82 -1.54", "H -1.13 -2.35 -1.05", "H -0.08 -3.19 0.10", "H 1.87 -2.77 -1.50", "H 0.77 -1.81 -2.53", "H 2.74 0.46 -0.22", "H 2.36 0.33 -1.93", "H 3.65 -1.73 -2.17", "H 4.63 -0.54 -1.31", "H 3.87 -1.87 -0.42", "Ru 3.92 -1.67 -4.50", "Al -0.57 0.45 -4.52", "Al -0.57 -3.76 -4.54", "Al 2.42 0.44 -4.55", "Al 2.41 -3.76 -4.54", "Al -0.56 -1.66 -6.61", "Al 2.41 -1.66 -6.60", "Ru -2.07 -1.66 -4.53", "Ru 0.92 0.44 -6.62", "Ru 0.93 -3.76 -6.62", "Al 5.39 0.45 -4.53", "Al 5.40 -3.77 -4.52"]}, "run_times": ["the ground state of a slab in VASP, in PBEsol and then RPBE and then r²SCAN (83 atoms): 1,014 s on 16 vCPUs (AMD EPYC).", "a core hole of a slab in VASP, in PBEsol and then RPBE and then r²SCAN, 6 runs (83 atoms): 968 to 1,449 s each on 16 vCPUs (AMD EPYC, Intel Xeon)."]}